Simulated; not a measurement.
{"property": "core-level binding energies and their shifts (XPS)", "surface": "Ir(111), with a quarter layer of O in fcc hollows (2×2)", "species": "TiI4 (titanium tetraiodide), after a reaction on the surface. It is split into I3Ti (bonded to the surface's Ir and O) and I (bonded to the surface's Ir). Within the adsorbate 1 I–Ti bond opened. Within the slab 2 Ir–O bonds opened.", "structure_from": "r²SCAN+rVV10 in our DFT code relaxed it, after a search with a learned potential. That search was for the whole adsorbate and met this product on the way, so other products may lie lower, and the barrier to it wasn't calculated. In that functional it lies at -5.05 eV from the clean slab and the free adsorbate.", "series": ["Core levels of the products of the adsorption of compounds of Ti on Ir(111), with a quarter layer of O in fcc hollows (2×2), changing the ligands"], "slab": "The slab was cut from the bulk crystal, with 4 atomic layers. The lowest 2 are held at the bulk's places. Here its cell has 64 Ir, 4 O, Ti and 4 I in all, on 1.02 nm², which makes 0.98 of the added species per nm².", "definition": "A binding energy is the energy that takes one electron out of that atom's core shell, with the other electrons relaxed and the nuclei held, as in the main line of an X-ray photoelectron spectrum (XPS). It counts from the Fermi level. For a shift from a gas, the clean face's work function is added. A shift is this line less the other, so that a positive one is a higher binding energy. Its initial-state part is the change in the depth of the shell's Kohn–Sham level without a hole, and its final-state part is the rest, which is negative where the hole is better screened. Satellites, multiplets and vibrations are left out.", "method": "Plane-wave PAW DFT in VASP 6.6.1, in r²SCAN, RPBE and PBEsol, all on that one structure, with a cutoff of 450 eV, real-space projectors, Gaussian smearing of 0.15 eV, a shifted 3×3 mesh, and the Coulomb kernel cut off across the vacuum. The PAW files are Ir, O, Ti_sv and I. Each energy is the difference of two self-consistent total energies, with and without the hole (ΔSCF). The hole is spherical and has no spin, and the rest of the core is frozen. The runs have no spin. The electron goes to the Fermi level. Our own classical correction, for a charge and its mirror image with the calculated dipole, takes out the repulsion of the hole's periodic images. Charges are Bader's, from critic2, and count the hole's own. They're only a rough guide to a shift, since a hole makes its atom's basin swell, and the border between two atoms of one element moves easily. So a species' gain of Bader electrons overstates what the hole draws from the slab, most of all where its atom is bonded to the surface. A bond here is a distance within about 0.4 Å of the sum of two covalent radii.", "scale": "The calculation gives only differences, so each functional is made to match one measured line of each element, which no shift depends on: Ti 2p3/2 at 453.8 eV from the Fermi level in titanium (as given by the X-Ray Data Booklet); I 3d5/2 at 627.56 eV in HI gas (as given by Beach, 1985); Ir 4f7/2 at 60.8 eV from the Fermi level in iridium (as given by the X-Ray Data Booklet); O 1s at 539.9 eV in H2O gas (as given by Ozaki et al., 2016).", "known_errors": "Our lab check was on faces of metals, clean and with atoms or small molecules. r²SCAN missed 19 measured shifts of the substrate's own top atoms by 0.07 eV on average, or 20% of their mean size (RPBE by 0.06 eV and PBEsol by 0.06 eV), and by 0.1 at most, and had the right sign in 15 of the 15 of 0.2 eV or more. It missed 34 binding energies by 0.20 eV on average, or 0.05% (RPBE by 0.26 eV and PBEsol by 0.27 eV), and by 0.7 at most. In a change of those from one species or surface to another it missed by 0.29 eV, or 23% of the changes' mean size. That met our own marks. It had no case like this one, with such a species on this sort of substrate, so these values' errors may be larger. A transition metal's own line in a compound is less sure: r²SCAN missed 6 measured shifts of Ti, Cr, Fe and Co between gases by 0.45 eV on average, or 18% (HSE06 by 0.30 eV). The scale of Ti is set in a metallic crystal, and carries over to other materials less well. On such scales r²SCAN's binding energies of gases were off from measurements by -0.1 to +0.1 eV for Sn, -1.2 to -0.3 eV for Ti, -1.1 to -0.3 eV for Cr, +0.3 to +0.4 eV for Fe and +0.2 to +0.9 eV for Co (at most 0.3%), and no other element was tested. A distance between such a line and another element's has that error too, and shifts between like compounds should be surer. On the molecules by which we chose the PAW files, r²SCAN's shifts differed on average from those of all-electron PySCF, whose whole core relaxes, by 0.09 eV for Ti (3%; 3 molecules; 0.10 eV in the final-state part alone), 0.05 eV for I (1%; 3 molecules; 0.32 eV in the final-state part alone) and 0.03 eV for O (2%; 8 molecules; 0.05 eV in the final-state part alone). No all-electron calculation has tested the frozen core of Ir. In tests on Al, Cu or Ru, a line moved by 0.02 eV on average and 0.07 at most with the holes twice as far apart, at the same coverage (6 holes, in PBEsol); by 0.01 eV on average and 0.02 at most with a finer k-mesh (6 holes, in PBEsol); by 0.04 eV on average and 0.14 at most with a cutoff of 600 eV and exact projectors (6 holes, in r²SCAN). At the top of a tall species the holes' distance moved one by 0.11 eV. No thicker slab of a metal was tested. No shift of a surface species from a free molecule was checked against measurements, and such a one also has the error of the face's vacuum level. The lines are for this coverage, and include the field of the species in the other cells. In three PBEsol tests outside metals, a quarter of the coverage moved a line by 0.14 to 0.37 eV, or 14 to 27% of the species' change to the vacuum level. A line also depends on its structure: bonds 0.02 Å shorter moved one molecule's Hf 4f by 0.22 eV.", "substrate": {"about": "Its own lines are of a hole in a supercell of 64 atoms of the bulk crystal, at the slab's calculated lattice. The scales' crystals have lattices of their own, so even a pure metal's line can differ a little from the one that sets its scale.", "binding_energy_eV": {"Ir 4f7/2": {"r²SCAN": 60.81, "RPBE": 60.81, "PBEsol": 60.81}}, "clean_face's_work_function_eV": {"r²SCAN": 5.71, "RPBE": 5.47, "PBEsol": 5.73}, "work_function_with_the_species_in_r²SCAN_eV": 5.61}, "lines": [{"line": "Ti 2p3/2", "atom": "Ti1", "which_is": "Ti in I3Ti, bonded to 3 I, and to O and 2 Ir of the surface", "atoms_like_it_with_itself": 1, "bond_lengths_ang": {"I": [2.65, 2.73, 2.92], "surface O": [1.71], "surface Ir": [2.64, 3.37]}, "height_over_the_clean_face's_outermost_heavy_atom_ang": 1.3, "doubt": "So cases with and without spin compare poorly.", "binding_energy_eV": {"RPBE": 455.0, "PBEsol": 454.97}, "shifts": [{"from": "free TiI4's Ti bonded to 4 I", "eV": {"PBEsol": -2.12}, "initial-state_part_in_r²SCAN_eV": -0.2, "final-state_part_in_r²SCAN_eV": -2.1}], "in_r²SCAN": {"bader_charge_without_and_with_the_hole_e": [1.8, 1.46], "species'_gain_of_bader_electrons_with_the_hole": 1.16, "correction_for_the_hole's_images_already_included_eV": 0.0}}, {"line": "I 3d5/2", "atom": "I2", "which_is": "I, bonded to 3 Ir of the surface", "atoms_like_it_with_itself": 1, "bond_lengths_ang": {"surface Ir": [2.69, 2.73, 2.73]}, "height_over_the_clean_face's_outermost_heavy_atom_ang": 1.0, "binding_energy_eV": {"r²SCAN": 619.72, "RPBE": 619.79, "PBEsol": 619.8}, "shifts": [{"from": "free TiI4's I bonded to Ti", "eV": {"r²SCAN": -0.72, "RPBE": -0.82, "PBEsol": -0.64}, "initial-state_part_in_r²SCAN_eV": 1.99, "final-state_part_in_r²SCAN_eV": -2.71}], "in_r²SCAN": {"bader_charge_without_and_with_the_hole_e": [0.1, 0.21], "species'_gain_of_bader_electrons_with_the_hole": 0.92, "correction_for_the_hole's_images_already_included_eV": 0.0}}, {"line": "I 3d5/2", "atom": "I3", "which_is": "I in I3Ti, bonded to Ti, and to Ir of the surface", "atoms_like_it_with_itself": 2, "bond_lengths_ang": {"Ti": [2.92], "surface Ir": [2.66]}, "height_over_the_clean_face's_outermost_heavy_atom_ang": 1.5, "binding_energy_eV": {"r²SCAN": 618.89, "RPBE": 619.03, "PBEsol": 619.04}, "shifts": [{"from": "free TiI4's I bonded to Ti", "eV": {"r²SCAN": -1.54, "RPBE": -1.58, "PBEsol": -1.4}, "initial-state_part_in_r²SCAN_eV": 0.67, "final-state_part_in_r²SCAN_eV": -2.21}], "in_r²SCAN": {"bader_charge_without_and_with_the_hole_e": [-0.19, 0.12], "species'_gain_of_bader_electrons_with_the_hole": 0.79, "range_of_the_like_atoms'_initial-state_shifts_from_this_one_eV": [0.0, 0.23], "correction_for_the_hole's_images_already_included_eV": -0.01}}, {"line": "I 3d5/2", "atom": "I4", "which_is": "I in I3Ti, bonded to Ti", "atoms_like_it_with_itself": 1, "bond_lengths_ang": {"Ti": [2.65]}, "height_over_the_clean_face's_outermost_heavy_atom_ang": 3.9, "binding_energy_eV": {"r²SCAN": 618.41, "RPBE": 618.58, "PBEsol": 618.58}, "shifts": [{"from": "free TiI4's I bonded to Ti", "eV": {"r²SCAN": -2.03, "RPBE": -2.02, "PBEsol": -1.86}, "initial-state_part_in_r²SCAN_eV": -0.38, "final-state_part_in_r²SCAN_eV": -1.65}], "in_r²SCAN": {"bader_charge_without_and_with_the_hole_e": [-0.49, 0.04], "species'_gain_of_bader_electrons_with_the_hole": 0.82, "correction_for_the_hole's_images_already_included_eV": -0.14}}, {"line": "Ir 4f7/2", "atom": "Ir5", "which_is": "surface Ir bonded to O and 9 Ir, and to Ti of the species", "atoms_like_it_with_itself": 2, "bond_lengths_ang": {"O": [2.07], "Ir": "2.68 to 2.80", "species Ti": [2.64]}, "height_over_the_clean_face's_outermost_heavy_atom_ang": -1.2, "binding_energy_eV": {"r²SCAN": 60.63, "RPBE": 60.64, "PBEsol": 60.64}, "shifts": [{"from": "the substrate's own line", "eV": {"r²SCAN": -0.18, "RPBE": -0.17, "PBEsol": -0.17}, "initial-state_part_in_r²SCAN_eV": -0.31, "final-state_part_in_r²SCAN_eV": 0.13}], "in_r²SCAN": {"bader_charge_without_and_with_the_hole_e": [-0.03, -0.17], "range_of_the_like_atoms'_initial-state_shifts_from_this_one_eV": [0.0, 0.06], "correction_for_the_hole's_images_already_included_eV": 0.0}}, {"line": "O 1s", "atom": "O6", "which_is": "surface O bonded to Ir, and to Ti of the species", "atoms_like_it_with_itself": 1, "bond_lengths_ang": {"Ir": [2.08], "species Ti": [1.71]}, "height_over_the_clean_face's_outermost_heavy_atom_ang": 0.8, "binding_energy_eV": {"r²SCAN": 529.54, "RPBE": 529.61, "PBEsol": 529.81}, "in_r²SCAN": {"bader_charge_without_and_with_the_hole_e": [-0.92, -0.65], "correction_for_the_hole's_images_already_included_eV": -0.01}}, {"line": "Ir 4f7/2", "atom": "Ir7", "which_is": "surface Ir bonded to 9 Ir, and to I of the species", "atoms_like_it_with_itself": 5, "bond_lengths_ang": {"Ir": "2.69 to 2.77", "species I": [2.67]}, "height_over_the_clean_face's_outermost_heavy_atom_ang": -1.2, "binding_energy_eV": {"r²SCAN": 60.44, "RPBE": 60.45, "PBEsol": 60.45}, "shifts": [{"from": "the substrate's own line", "eV": {"r²SCAN": -0.37, "RPBE": -0.36, "PBEsol": -0.35}, "initial-state_part_in_r²SCAN_eV": -0.44, "final-state_part_in_r²SCAN_eV": 0.07}], "in_r²SCAN": {"bader_charge_without_and_with_the_hole_e": [-0.05, -0.21], "range_of_the_like_atoms'_initial-state_shifts_from_this_one_eV": [-0.08, 0.16], "correction_for_the_hole's_images_already_included_eV": 0.0}}], "agreement_of_the_functionals": {"shifts_whose_sign_they_agree_on": 6, "shifts_whose_sign_they_disagree_on": 0, "their_mean_span": "0.12 eV, or 10% of the shifts' mean size"}, "clean_face's_top_atoms'_binding_energies_in_r²SCAN_eV": ["O bonded to 3 Ir, 0.0 Å deep: 530.22", "Ir bonded to O and 9 Ir, 1.2 Å deep: 60.71", "Ir bonded to 9 Ir, 1.3 Å deep: 60.08", "Ir bonded to 12 Ir, 3.4 Å deep: 60.88"], "structure": {"about": "In Å, with z along the outward normal. The atoms with lines are numbered, and the rest of the species and the slab's nearest atoms follow.", "cell_ang": [[10.844, 0.0, 0.0], [-5.422, 9.391, 0.0], [0.0, 0.0, 22.0]], "atoms": ["Ti1 0.00 0.00 0.00", "I2 3.68 -2.99 -0.29", "I3 -2.81 0.77 0.19", "I4 -0.19 -0.14 2.64", "Ir5 -0.41 0.92 -2.44", "O6 0.63 -1.54 -0.42", "Ir7 2.34 0.95 -2.44", "I 2.43 1.21 0.22", "O -0.37 2.56 -1.18", "Ir 0.91 -1.43 -2.47", "Ir -3.10 0.94 -2.44", "Ir -0.40 -0.60 -4.65", "Ir 2.31 -0.61 -4.63", "Ir 5.02 -3.74 -2.50", "Ir 3.69 -1.39 -2.50", "Ir 5.05 0.92 -2.48", "Ir -1.76 -1.42 -2.50", "Ir 3.63 3.34 -2.47", "Ir 3.67 1.72 -4.69", "Ir -1.78 3.29 -2.50", "Ir 2.29 -3.78 -2.51", "Ir 1.00 3.34 -2.47", "Ir 0.97 1.73 -4.69", "Ir -1.76 1.74 -4.71", "Ir -0.38 -3.76 -2.54", "O 5.03 2.53 -1.21", "O -3.13 -2.23 -1.20"]}, "run_times": ["the ground state of a slab in VASP, in PBEsol and then RPBE and then r²SCAN (73 atoms): 1,451 s on 16 vCPUs (AMD EPYC).", "a core hole of a slab in VASP, in PBEsol and then RPBE and then r²SCAN, 7 runs (73 atoms): 1,979 to 3,442 s each on 16 vCPUs (AMD EPYC, Intel Xeon)."]}